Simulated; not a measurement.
{"title": "H• breaking the Si–Si dimer bond of (*Si)₂(*SiCl)SiCl, on Si(100)-(2×1), with one Cl on each dimer atom", "sort": "a radical's attack on a dimer bond", "process": "chemical etching, by neutral molecules or atoms in a vacuum, with no ions, light or solvent", "equation": "(*Si)₂(*SiCl)SiCl + H(g) → (*Si)₂SiHCl + *SiCl•", "notation": "A star marks an atom that is bound to the rest of the solid, a dot a dangling bond, and (g) one molecule or atom in the gas.", "surface": "Si(100)-(2×1), with one Cl on each dimer atom.", "molecules": ["H, hydrogen atom"], "series": [{"series": "A radical breaks one of a surface atom's bonds (the surface: Si(100)-(2×1), with one Cl on each dimer atom; the site: 1; the bond: to *SiCl (a dimer bond); the atom's end groups: Cl; the atom's bonds to the solid: 3; the atom that the radical attacks: the reacting one)", "what_changes": "the etchant", "here": "H"}, {"series": "A radical breaks one of a surface atom's bonds (the etchant: H; the surface: Si(100)-(2×1), with one Cl on each dimer atom; the site: 1; the atom's end groups: Cl; the atom's bonds to the solid: 3; the atom that the radical attacks: the reacting one; the kind of bond: one to the solid)", "what_changes": "the bond", "here": "to *SiCl (a dimer bond)"}, {"series": "A radical breaks one of a surface atom's bonds (the etchant: H; the atom's end groups: Cl; the atom's bonds to the solid: 3; the atom that the radical attacks: the reacting one; the kind of bond: one to the solid)", "what_changes": "the surface and its site, and where an atom has unlike bonds the one that breaks", "here": "Si(100)-(2×1), with one Cl on each dimer atom; site 1; (*Si)₂(*SiCl)SiCl; bond to *SiCl (a dimer bond)"}, {"series": "A radical breaks one of a surface atom's bonds (the etchant: H; the surface: Si(100)-(2×1), with one Cl on each dimer atom; the site: 1; the atom's end groups at first: Cl; the atom that the radical attacks: the reacting one; the kind of bond: one to the solid; the earlier steps' gas: Cl₂)", "what_changes": "the number of earlier steps on that atom, and where an atom has unlike bonds the one that breaks", "here": "0, (*Si)₂(*SiCl)SiCl, bond to *SiCl (a dimer bond)"}, {"series": "A radical breaks one of a surface atom's bonds (the etchant: H; the surface: Si(100)-(2×1), with one X on each dimer atom; the site: 1; the bond: to *SiX (a dimer bond); the atom's end groups: X; the atom's bonds to the solid: 3; the atom that the radical attacks: the reacting one)", "what_changes": "the halogen X", "here": "Cl"}], "method": {"slab": "The slab was cut from the bulk crystal, with 7 atomic layers and an H-capped back. The lowest 2 layers and their H are held. For this record DFT relaxed all but the 32 held atoms of the slab's 80 (Si₅₆H₁₆Cl₈), in a periodic cell of 10.87 by 10.87 Å at 90° (1.18 nm²) that is 25 Å high.", "dft": "Plane-wave PAW DFT, with a cutoff of 510 eV (around which the plane waves fade out), a 2×2 mesh of k-points shifted from Γ by 0.5 and 0.5 of a step, Gaussian smearing of 0.01 eV and a dipole correction. Each gas is one molecule in a box, at the same cutoff. Structures were converged on r²SCAN+rVV10's own forces, to 0.03 eV/Å unless a doubt says otherwise, by our optimiser, in which a learned potential only chooses the next point. Each energy is then a single point with a search for lower electronic states, magnetic ones included. The values in HSE06-D3(BJ), rev-vdW-DF2 and RPBE are such single points on r²SCAN+rVV10's structures, and not those methods' own minima or saddles. RPBE has no dispersion term, so can put a state that dispersion binds, as it does a large adsorbed molecule, far too high.", "search": "Paths were searched with the potential PET-MAD (PET-MAD-S 1.6, learned from r²SCAN without spin), with D3(BJ) added. From 1 choice of reacting atoms it relaxed 80 poses with the bonds half made, tried to climb from 2 of them to saddles, and drove the bonds from 10 other starts, and found 3 paths, repeats included. The lowest paths, if any, were then tried in DFT. A lower path, or another reaction altogether, may exist. Any barrier between the gas and the path's start wasn't searched for in DFT. Beside those counts, a second search from 25 new starts, with another learned potential, offered DFT one further path. Paths that begin after some other reaction were refused. The lowest product was also sought by a second search, from new starts. Products with no other broken bond were also sought from every side of the bond. The searches for paths gave DFT none of this step. In a further try DFT led the etchant to the bond along 5 open lines, which PET-MAD had helped to choose. On a line, one of the etchant's atoms was held near points 0.2 Å apart while the rest relaxed roughly, and was then let go. Saddles were sought freely from the humps of any line that ended as asked. Of 5 starts, 3 gave the step's new bonds with no other change, and 2 took the etchant to another atom or bond. On 1 line of the former, the saddle that was found led elsewhere. The path that is given came from that try.", "clusters": "A value “on a cluster” is the slab's in HSE06-D3(BJ), plus the named method's less HSE06-D3(BJ)'s on H13Cl2Si9, which is cut from each structure around the reacting atoms, with H on its 12 cut bonds. A gas is its own cluster. Those runs are the DFT code's, all-electron and scalar-relativistic, with the functionals in x2c-TZVPPall with added diffuse functions, and with no counterpoise correction. CCSD(T) is on restricted Hartree–Fock orbitals, with a frozen core and frozen natural orbitals, in x2c-TZVPPall, and MP2 adds the step to x2c-QZVPPall with diffuse functions, without extrapolating. Whatever the cluster leaves out, such as most of a molecule's binding by dispersion, stays the hybrid's. As a test of the cut, the change from r²SCAN+rVV10 to HSE06-D3(BJ) in the reaction energy differs by 0.03 eV between cluster and slab, or 2% of that value.", "zero_point_terms": "They are harmonic, from the vibrations of 9 atoms at and around the reacting bonds, with all the others held.", "warnings": "The optimiser's points go through the program's interface for dynamics, which can warn of a trajectory's energy whenever the search jumps to an unrelated structure. A real change of electronic state at a given structure shows against its single point, and is then listed as a doubt."}, "known_errors": ["For five abstractions of H from silanes and germane by H or Br atoms in the gas, whose measured activation energies are 0.03 to 0.22 eV, r²SCAN+rVV10 and HSE06-D3(BJ) gave no barrier, and CCSD(T) on r²SCAN+rVV10's paths was 67% too low, so all missed our mark. The highest step of one atom's removal didn't predict the measured activation energies of eight whole etches of Si and SiO₂, and missed our mark. Three of those, all by halogens or their atoms, had a stage for which no path to a stable product was found, and the other five were off by 0.8 eV on average (about 80%).", "In a random 44 steps with a whole barrier, a harder search from another seed moved that by a mean 0.04 eV (3%), and lowered no highest saddle by over 0.05 eV, but in two it found only a barrier 0.3 or 0.5 eV (5 or 48%) higher. Of eight with a partial or stray path, it lowered one by 1.05 eV (75% of those barriers' mean). Of 11 with no barrier, it gave a saddle in one. ", "Energies are electronic ones, extrapolated to no smearing, with no zero-point, thermal or entropy terms and no spin–orbit coupling. They hold for this slab and coverage, and the slab's size wasn't varied for this case."], "doubts": ["Semilocal DFT spreads an unpaired electron too widely, which usually lowers a radical's barriers, and can remove them."], "reacting_bonds": {"mechanism_searched": "The radical binds to the reacting Si atom, and the bond parts. An attack on the bond's other atom is another step.", "site_and_mechanism": "directly", "bonds_to_form": ["Si49–H81"], "bonds_to_break": ["Si49–Si52"]}, "outcome": "No barrier was found along this path. DFT followed it to the reacted state. It starts 0.07 eV below the reactants apart, with the gas's nearest atom 3.1 Å from one of the surface's. The etchant was led in along one line, and was let go 2.0 Å from the atom at which it was aimed. From any point to a later one the energy rose by no more than 0.02 eV. The gas can also stay whole, as the adsorbed complex, and the barrier from that is unknown. A free etchant may well be drawn to another atom first.", "values": [{"quantity": "barrier from the path's start to its end", "definition": "No saddle was found, in r²SCAN+rVV10. The other methods didn't test that.", "eV": {"r²SCAN+rVV10": 0.0}}, {"quantity": "adsorption energy", "definition": "The energy of the adsorbed complex less that of the reactants apart. It's negative where the gas binds, before it reacts. Only places near the reacting sites were searched.", "eV": {"r²SCAN+rVV10": -0.07, "CCSD(T) on a cluster": -0.01, "HSE06-D3(BJ)": -0.03, "rev-vdW-DF2": -0.07, "RPBE": 0.09, "ωB97M-V on a cluster": 0.02}, "agreement": "The slab's 3 methods with dispersion agree on the sign, and span 0.04 eV. RPBE, without dispersion, has the opposite sign to r²SCAN+rVV10.", "zero_point_term_to_add_eV": {"r²SCAN+rVV10": 0.03}}, {"quantity": "reaction energy", "definition": "The energy of the path's end less that of the reactants apart. It's negative where the step releases energy. The product is the minimum in which this path ends, and may not be the lowest.", "eV": {"r²SCAN+rVV10": -1.29, "CCSD(T) on a cluster": -1.23, "HSE06-D3(BJ)": -1.22, "rev-vdW-DF2": -1.34, "RPBE": -0.97, "ωB97M-V on a cluster": -1.28}, "agreement": "The slab's 3 methods with dispersion agree on the sign, and span 0.12 eV, or 9% of r²SCAN+rVV10's value. RPBE, without dispersion, has the same sign as r²SCAN+rVV10.", "zero_point_term_to_add_eV": {"r²SCAN+rVV10": 0.2}}], "notes": ["A separate search over sites and conformers found no product of this equation alone that lies more than 0.05 eV below this path's."], "states": {"about": "All of these are r²SCAN+rVV10's, unless a key names another method. An atom's number is its place in the cell, and a bonded neighbour is any atom within about 1.3 times the sum of the covalent radii, which at a saddle can be a mere contact. Energies count from the surface before the step, with any arriving gas far away. Stiff vibrations are the harmonic ones above 1300 cm⁻¹, of the atoms around the reacting bonds alone. Bader's charges are left out where their basins were doubtful, and on a slab with covalent bonds between like atoms, where their signs can mislead. Löwdin's are on another scale, and are too positive by the electrons that their orbitals miss, as their mean shows. Atoms' moments are Hirshfeld's. A slab's gap and edges are those of the whole thin slab at its k-points, surface states and underside included, so they aren't the material's own. Those points omit Γ, so they can overstate even the slab's gap, and serve only to compare states. The dipole is the whole cell's, and is positive where its positive end is on top.", "in_order": [{"state": "the surface before the step", "is": "a minimum", "lengths_Å": {"Si49–Si52": 2.42}, "bonded_neighbours_Å": {"Si49": "Cl73 2.06, Si48 2.36, Si41 2.36, Si52 2.42", "Si52": "Cl76 2.06, Si44 2.36, Si43 2.36, Si49 2.42"}, "loewdin_charges_e": {"Si49": 0.37, "Si52": 0.37, "mean of all atoms": 0.04}, "gap_eV": {"r²SCAN+rVV10": 1.5, "HSE06-D3(BJ)": 1.95}, "band_edges_from_the_vacuum_eV": {"r²SCAN+rVV10": {"highest_filled": -6.22, "lowest_empty": -4.71}, "HSE06-D3(BJ)": {"highest_filled": -6.55, "lowest_empty": -4.6}}, "dipole_e_Å": -0.66}, {"state": "the arriving gas", "is": "an atom of H", "bonded_neighbours_Å": {"H81": "none"}, "loewdin_charges_e": {"H81": 0.0, "mean of all atoms": 0.0}, "moments_muB": {"molecule": 1.0, "H81": 1.0}}, {"state": "the adsorbed complex", "is": "a minimum off the path, the lowest that was found with the gas whole, which may lie at another site", "energy_eV": -0.07, "lengths_Å": {"H81–Cl77": 3.12, "H81–Cl74": 3.12}, "bonded_neighbours_Å": {"Cl74": "Si50 2.06", "Cl77": "Si53 2.06", "H81": "none"}, "loewdin_charges_e": {"Cl74": -0.19, "Cl77": -0.19, "H81": -0.02, "mean of all atoms": 0.04}, "moments_muB": {"cell": 1.0, "H81": 0.89}, "gap_eV": {"r²SCAN+rVV10": 1.5, "HSE06-D3(BJ)": 1.95}, "dipole_e_Å": -0.67}, {"state": "the path's start", "is": "no minimum, but the outer end of the line along which the etchant was led", "energy_eV": -0.07, "lengths_Å": {"Si49–H81": 4.72, "Si49–Si52": 2.42}}, {"state": "the path's end", "is": "a minimum", "energy_eV": -1.29, "lengths_Å": {"Si49–H81": 1.49, "Si49–Si52": 3.69}, "stiff_vibrations_per_cm": [2199], "bonded_neighbours_Å": {"Si49": "H81 1.49, Cl73 2.07, Si41 2.35, Si48 2.35", "Si52": "Cl76 2.05, Si43 2.32, Si44 2.32", "H81": "Si49 1.49"}, "loewdin_charges_e": {"Si49": 0.49, "Si52": 0.35, "H81": -0.08, "mean of all atoms": 0.04}, "moments_muB": {"cell": 1.0, "Si52": 0.5}, "gap_eV": {"r²SCAN+rVV10": 1.11, "HSE06-D3(BJ)": 1.5}, "dipole_e_Å": -0.62}]}, "structures": {"about": "Positions in Å of the reacting groups and the atoms that hold them, with the vacuum along +z. The minima and saddles are r²SCAN+rVV10's. The slab is periodic in its plane, so two bonded atoms may be printed a cell apart.", "the path's start": "Si41 4.14 6.73 13.72; Si43 4.01 1.43 13.73; Si44 6.73 4.14 13.72; Si48 1.42 4.01 13.72; Si49 3.22 4.93 14.94; Si52 4.93 3.22 14.94; Cl73 2.72 5.43 16.87; Cl76 5.43 2.73 16.87; H81 0.10 5.49 18.43", "the path's end": "Si41 4.13 6.75 13.73; Si43 4.02 1.39 13.72; Si44 6.77 4.13 13.72; Si48 1.40 4.03 13.73; Si49 2.57 5.59 15.04; Si52 5.18 2.98 14.95; Cl73 3.27 4.88 16.85; Cl76 5.86 2.30 16.76; H81 1.55 6.61 15.41"}, "run_times": ["search for the step's paths with the learned potential PET-MAD and D3(BJ), 2 runs (81 atoms): 194 to 655 s each on 16 vCPUs (AMD EPYC).", "starts for a second search with the learned potential PET-MAD and D3(BJ), 2 runs (81 atoms): 69 to 247 s each on 8 vCPUs (AMD EPYC).", "searches for saddles and their ends with a learned potential, and not DFT, 2 runs (81 atoms): 25 to 140 s each on one shared H100.", "single points on a second search's paths with the learned potential PET-MAD and D3(BJ), 2 runs (81 atoms): 21 to 27 s each on 4 vCPUs (AMD EPYC, Intel Xeon).", "r²SCAN+rVV10 relaxation, with the learned potential PET-MAD choosing the steps, 9 runs (80 to 81 atoms): 23 to 445 s each on 16 vCPUs (AMD EPYC, Intel Xeon).", "r²SCAN+rVV10 single point, with a search for lower electronic states, 11 runs (80 to 81 atoms): 41 to 456 s each on 16 vCPUs (AMD EPYC, Intel Xeon).", "r²SCAN+rVV10 relaxation of a molecule in the DFT code, with the learned potential PET-MAD choosing the steps (1 atoms): 36 s on 8 vCPUs (AMD EPYC).", "r²SCAN+rVV10 single point of a molecule in the DFT code, with a search for lower electronic states (1 atoms): 39 s on 8 vCPUs (AMD EPYC).", "r²SCAN+rVV10 search for saddles and their ends in the DFT code, with the learned potential PET-MAD choosing the steps, 2 runs (81 atoms): 4,287 to 11,447 s each on 16 vCPUs (AMD EPYC).", "search for the lowest product with the learned potential PET-MAD and D3(BJ), 2 runs (81 atoms): 108 to 179 s each on 16 vCPUs (AMD EPYC).", "rev-vdW-DF2 single point of a molecule in the DFT code, with a search for lower electronic states (1 atoms): 11 s on 8 vCPUs (AMD EPYC).", "RPBE single point of a molecule in the DFT code, with a search for lower electronic states (1 atoms): 8 s on 8 vCPUs (AMD EPYC).", "HSE06-D3(BJ) single point of a molecule in the DFT code, with a search for lower electronic states (1 atoms): 8 s on 8 vCPUs (AMD EPYC).", "rev-vdW-DF2 single point, with a search for lower electronic states, 5 runs (80 to 81 atoms): 45 to 186 s each on 16 vCPUs (AMD EPYC, Intel Xeon).", "RPBE single point, with a search for lower electronic states, 5 runs (80 to 81 atoms): 25 to 81 s each on 16 vCPUs (AMD EPYC, Intel Xeon).", "HSE06-D3(BJ) single point, with a search for lower electronic states, 2 runs (80 to 81 atoms): 13 to 18 s each on one H100.", "HSE06-D3(BJ) single point, with a search for lower electronic states, 3 runs (81 atoms): 14 to 17 s each on one H200.", "r²SCAN+rVV10 force constants by finite differences in the DFT code, 7 runs (80 to 81 atoms): 245 to 1,217 s each on 16 vCPUs (AMD EPYC, Intel Xeon).", "r²SCAN+rVV10 force constants by finite differences in the DFT code (1 atoms): 29 s on 8 vCPUs (AMD EPYC).", "ωB97M-V single point, with a search for lower electronic states, 2 runs (81 atoms): 28 s each on one H200.", "search for open lines to the bond with the learned potential PET-MAD and D3(BJ) (81 atoms): 231 s on 16 vCPUs (AMD EPYC).", "r²SCAN+rVV10 search for a direct attack in the DFT code, with the learned potential PET-MAD choosing the steps, 5 runs (81 atoms): 581 to 2,141 s each on 16 vCPUs (AMD EPYC, Intel Xeon).", "first guesses at the step's saddles with the learned potential PET-MAD and D3(BJ) (81 atoms): 215 s on 16 vCPUs (AMD EPYC).", "relaxations with a learned potential, and not DFT (81 atoms): 15 s on one shared H100.", "checks of the proposed structures with the learned potential PET-MAD and D3(BJ) (81 atoms): 13 s on 8 vCPUs (AMD EPYC).", "search for an intact product with the learned potential PET-MAD and D3(BJ) (81 atoms): 228 s on 16 vCPUs (AMD EPYC).", "rev-vdW-DF2 single points on 2 structures in the DFT code, with a search for lower electronic states (81 atoms): 117 s on 16 vCPUs (AMD EPYC).", "RPBE single points on 2 structures in the DFT code, with a search for lower electronic states (81 atoms): 158 s on 16 vCPUs (Intel Xeon).", "HSE06-D3(BJ) single points on 2 structures in the DFT code, with a search for lower electronic states (81 atoms): 426 s on 16 vCPUs (AMD EPYC).", "single points of a molecule or a capped cluster in HSE06-D3(BJ), ωB97M-V, r²SCAN+rVV10, in a triple-zeta basis, in the DFT code, 4 runs (1 to 24 atoms): 4 to 152 s each on 8 vCPUs (AMD EPYC, Intel Xeon).", "CCSD(T) of a molecule or a capped cluster in a triple-zeta basis, with MP2 in a quadruple-zeta one, in the DFT code, 3 runs (23 to 24 atoms): 218 to 1,101 s each on 32 vCPUs (AMD EPYC 9755, Intel Xeon).", "CCSD(T) of a molecule or a capped cluster in a triple-zeta basis, with MP2 in a quadruple-zeta one, in the DFT code (1 atoms): 3 s on 8 vCPUs (AMD EPYC)."]}